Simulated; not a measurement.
{"film": "amorphous In–Ga–Zn oxide (In:Ga:Zn = 1:3:6)", "defect": "one added F", "series": "Added F atoms in amorphous In–Ga–Zn oxide (In:Ga:Zn = 1:3:6), from site to site", "method": "Plane-wave PAW DFT in our DFT code, at the one k-point (¼, ¼, ¼) and at the film's own fixed lattice. r²SCAN found the structures, with the middle of a smooth cutoff at 330 eV in the searches and then at 540 eV. HSE06, DD-PBE0 and HISS are single points at those structures, at 510 eV. DD-PBE0 has 1/ε∞ = 0.288 of exact exchange, by the film's calculated ε∞, and HISS is a double range-separated hybrid. An even number of electrons was relaxed without spin, and then tested for a lower magnetic state in r²SCAN, but not in the hybrids. \"HSE06, relaxed\" is no single point, but has each structure converged again in HSE06. At each charge DFT relaxed starting structures about the site. Where a first round of those gave a form of the wanted sort, with an even number of electrons, a learned potential proposed more. The lowest form of that sort was taken, which needn't be the lowest in the cell. Where hops were searched, it then settled, step by step, into any lower minimum that it reaches with its charge kept, either over less than 0.2 eV or, if that minimum is no hop away, by a way no higher than its lowest hop. The film wasn't annealed about it. Only the ion F⁻ was searched, between the film's atoms or in the place of an O that it pushes out. The first starts lay within about 3.5 Å of the chosen O, and were followed wherever they relaxed to. A formation energy has the Fermi level at the same method's conduction edge, counts F from ½F₂ at rest, and has Kumagai and Oba's correction for a charge's images. The edges are from a 2×2×2 mesh through Γ. Electrons that spread over more than a quarter of the atoms are the band's, and give no value. Atoms' charges and spins, lengths and harmonic wavenumbers are r²SCAN's, the last with all but the defect's own atoms held. A free energy adds the ideal gases, those atoms' modes and an O₂'s spin states, less the chosen O's three modes for each O of the film that those atoms include or replace, and no other change in the film's vibrations or edges. To see whether the glass itself had relaxed, each of r²SCAN's forms was undone and relaxed, which can miss a gain. A form one hop away wasn't, and may include one. It's the end of a hop that was recorded, and others may end lower. In, Ga and Zn count as bonded to O, F or N within 2.65, 2.35 and 2.5 Å, and to Cl within 0.35 more. Two anions are bonded within 2.1 Å, or 2.3 with Cl. A metal's count of O leaves out an added O₂. Its bond to O is broken or made if it passes that length by 0.15 Å on both sides. Coordinates are in Å from the middle of the defect's anions, or from the O that has most of a lone hole, as are a form's distances to the chosen site and to other forms. The film's change leaves out any atom that is added or taken out, with its bonds.", "film's_making": "The film is modelled by 8 cubic, periodic and stoichiometric cells of 154 atoms, with no surface and no hydrogen of their own. A learned potential cooled each from a melt, at 10 K/ps from 1,900 to 700 K, at no pressure. r²SCAN relaxed the cells to zero pressure, though a cube keeps a shear stress of about 1 GPa, and aged them: it put a vacancy (neutral, and +2) or a proton at each O, or a hydride beside each metal atom, relaxed, undid that and relaxed again, and kept any form that was over 0.04 eV lower with no O–O or metal–metal bond. A wider search can still find lower ones. A sputtered or ALD film isn't made so, and its structure may differ.", "known_errors": "At 30 sites of ten such defects in three compositions, r²SCAN's search was repeated with up to twice the starts and other random shakes. Of their 55 forms, 51 kept their energy within 0.05 eV. The other four differed by 0.3 to 0.5 eV (20 to 35% of r²SCAN's mean gap), two each way, so a search can miss a lower form. In cells four times as large, relaxed again in r²SCAN at the lower cutoff and with no new search, 55 formation energies moved by 0.13 eV, and 39 levels by 0.12 (root mean squares; both about 9% of that gap). Those of charged added O, of two holes and of two trapped electrons moved by up to 0.5. At the same structures, 16 r²SCAN levels differed in VASP by 0.04 eV, and 47 formation energies by 0.08 (root mean squares; 3 and 6% of that gap).", "lab_check": "No energy or level of this defect in an amorphous film was compared with a measurement, so those and their trends with composition are unchecked. In crystals, the enthalpies of making ZnF₂ and GaF₃ from their metals' oxides and F₂, with O₂ given off, were compared with measured ones, at 298 K and with r²SCAN's harmonic modes. HSE06's were 2.5% off (0.05 eV for each F; a root mean square), within our bar of 0.2 eV, r²SCAN's and DD-PBE0's 3%, and HISS's 6%. HSE06's gap of amorphous InGaZnO₄ is 21% under measured ones, and DD-PBE0's and HISS's are 8 to 9% over.", "cell": {"atoms": "In7 Ga21 Zn42 O84", "side_Å": 12.47, "film's_density_g/cm³": 5.44}, "site": "cell 4, site 108, an O that was chosen at random, apart from its cell's others", "cell's_gap_eV": {"r²SCAN": 1.55, "HSE06": 2.72, "DD-PBE0": 3.8, "HISS": 3.62, "HSE06, relaxed": 2.79}, "calculated_static_permittivity_in_the_correction": 11.7, "charges": [{"charge": "−1", "starting_structures": "45", "it_is": "a fluoride ion", "its_anions": [{"atom": "F", "its_metals_(and_how_many_O_each_has)": "Ga at 1.95 Å (4 O), Zn at 2.02 Å (4 O)", "Bader_charge_e": -0.79}], "from_the_chosen_site_Å": 2.73, "film's_change": {"furthest_move": "Zn by 0.38 Å", "bonds_broken": "1 Zn–O"}, "atoms_within_3.5_Å_xyz": "F 0.00 0.00 0.00; Ga -0.89 -0.39 -1.69; Zn 1.71 0.75 -0.75; O 0.95 -0.39 -2.36; O -2.07 -1.50 -0.70; O -1.69 1.32 -1.73; O 0.97 2.47 -1.43; O -1.26 2.35 1.40; O 2.86 -1.06 -0.07; In -0.69 3.03 -0.43; Zn -1.01 -3.06 -0.24; Zn -2.93 -1.46 1.14; In 2.21 -2.05 -1.74", "its_own_atoms'_wavenumbers_cm⁻¹": [368, 344, 172], "formation_energy_eV": {"r²SCAN": -3.63, "HSE06": -3.73, "DD-PBE0": -4.25, "HISS": -4.42, "HSE06, relaxed": -3.74}, "of_which_the_images'_correction_in_r²SCAN_eV": 0.11, "to_add_for_a_free_energy_eV": {"against": "1 bar of F₂", "100 °C": 0.33, "250 °C": 0.45}}], "note_on_the_runs": "A run of rough relaxations has up to four, with the time of all and the steps of the longest.", "run_times": ["rough r²SCAN relaxations of a search, in our DFT code, 13 runs (154 to 155 atoms): 88 to 1,128 s each on 4 vCPUs (AMD EPYC, Intel Xeon).", "relaxations with a learned potential, and not DFT (155 atoms): 6 s on one shared H100.", "r²SCAN relaxation and single point, in our DFT code (155 atoms): 177 s on 8 vCPUs (AMD EPYC).", "single points in HSE06, DD-PBE0, HISS, with the search for lower states, in our DFT code (155 atoms): 40 s on one H100.", "HSE06 relaxation and single point, in our DFT code (155 atoms): 27 s on one H100.", "r²SCAN force constants by finite differences, in our DFT code, 2 runs (154 to 155 atoms): 195 to 254 s each on 8 vCPUs (AMD EPYC, Intel Xeon).", "the molecule F₂ in each method, with its modes, in our DFT code (2 atoms): 238 s on 8 vCPUs (AMD EPYC 9755).", "rough r²SCAN relaxations of a search, in our DFT code (154 atoms): 46 s on 8 vCPUs (AMD EPYC).", "r²SCAN relaxation and single point, in our DFT code (154 atoms): 20 s on one H200.", "single points in HSE06, DD-PBE0, HISS, with the search for lower states, in our DFT code (154 atoms): 49 s on one H200.", "HSE06 relaxation and single point, in our DFT code (154 atoms): 23 s on one H200.", "single points in r²SCAN, HSE06, DD-PBE0, HISS, with the search for lower states, in our DFT code (154 atoms): 100 s on one H200.", "single points in HSE06, with the search for lower states, in our DFT code (154 atoms): 30 s on one H200."]}